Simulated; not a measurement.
{"formula": "C36H36N2O3Zn", "space_group": "C2", "property": "refractive index and optical absorption", "method": {"name": "r²SCAN+rVV10 by independent particles, moved to HSE06's gap, without excitons, local fields, phonons or spin–orbit coupling", "program": "dft", "known_error": "In our tests on three crystals of molecules or rare-gas atoms the refractive index was 6 to 9% too high, partly because their relaxed cells are denser than the measured ones."}, "notes": ["Local fields, which are strong in a molecule or a molecular ion, would lower the index most along its bonds, and can halve the birefringence, though they hardly changed a carbonate's.", "The onsets rest on HSE06's gap, which is too narrow in such crystals, and leave out excitons, which lower a real edge and so take back much of that error, or reverse it. In our two tests, that gap lay 0.3 and 0.4 eV above the measured edge of absorption.", "Coordinates of k are in the reciprocal axes of the conventional cell.", "The remaining notes are on the crystal's structure and ground state.", "In a crystal of molecules, the gap in r²SCAN+rVV10 was typically 35 to 45% narrower than by G₀W₀ in our tests."], "caution": "Some of these results are doubtful; see the notes after them.", "structure": {"cell": {"a": 15.737, "b": 8.503, "c": 11.373, "beta": 105.4}, "sites": [["N", "4c", 0.116, -0.0019, 0.0359], ["H", "4c", 0.0032, 0.3464, 0.6653], ["H", "4c", 0.025, 0.6507, 0.6752], ["H", "4c", 0.017, 0.9343, 0.1977], ["H", "4c", 0.0273, 0.7619, 0.1145], ["H", "4c", 0.054, 0.9135, 0.6154], ["H", "4c", 0.085, 0.7787, 0.27], ["H", "4c", 0.0964, 0.8433, 0.496], ["H", "4c", 0.0985, 0.3026, 0.529], ["H", "4c", 0.1192, 0.6115, 0.6223], ["H", "4c", 0.0989, 0.3998, 0.2352], ["H", "4c", 0.1253, 0.3686, 0.039], ["H", "4c", 0.1359, 0.5211, 0.4426], ["H", "4c", 0.1471, 0.1184, 0.2659], ["H", "4c", 0.1856, 0.8151, 0.1452], ["H", "4c", 0.2157, 0.9616, 0.3392], ["H", "4c", 0.2187, 0.3952, 0.9037], ["H", "4c", 0.2283, 0.1843, 0.4905], ["H", "4c", 0.2476, 0.0806, 0.2297], ["Zn", "2a", 0, 0.0959, 0], ["C", "4c", 0.0459, 0.8241, 0.5446], ["C", "4c", 0.0521, 0.658, 0.5959], ["C", "4c", 0.0596, 0.2688, 0.692], ["C", "4c", 0.0628, 0.8435, 0.1847], ["C", "4c", 0.0739, 0.1932, 0.8081], ["C", "4c", 0.1129, 0.2453, 0.6173], ["C", "4c", 0.1428, 0.9136, 0.1528], ["C", "4c", 0.1486, 0.0908, 0.8485], ["C", "4c", 0.1593, 0.4666, 0.2692], ["C", "4c", 0.1712, 0.0098, 0.9664], ["C", "4c", 0.188, 0.1472, 0.6541], ["C", "4c", 0.1802, 0.5345, 0.3847], ["C", "4c", 0.1891, 0.4252, 0.071], ["C", "4c", 0.1917, 0.0252, 0.2532], ["C", "4c", 0.2061, 0.0734, 0.7707], ["C", "4c", 0.2143, 0.4854, 0.192], ["C", "4c", 0.2446, 0.1256, 0.5785], ["C", "4c", 0.242, 0.4399, 0.9954], ["O", "2b", 0, 0.5602, 0.5], ["O", "4c", 0.0175, 0.2263, 0.8687]], "relaxed_in": "r²SCAN+rVV10", "starting_structure": "a measured one from the Crystallography Open Database"}, "values": {"refractive_index_at_long_wavelengths": 1.86, "electronic_permittivity": 3.48, "refractive_index_at_589_nm": 2.03, "refractive_index_at_589_nm_by_polarisation": {"along b": 1.75, "at 39° from a": 1.9, "at 24° from c": 2.39}, "birefringence_at_long_wavelengths": 0.471, "birefringence_at_589_nm": 0.638, "abbe_number": null, "onset_of_direct_absorption_at_1_per_μm_eV": 2.68, "onset_above_band_gap_eV": 0.0, "onset_of_direct_absorption_at_10_per_μm_eV": 2.75, "direct_absorption_at_589_nm_per_μm": 0, "efficiency_of_an_ideal_solar_cell_0.5_μm_thick_by_direct_absorption_percent": 6.9}, "ground_state": {"method": "r²SCAN+rVV10", "program": "dft", "energy_above_hull_meV_per_atom": 146, "magnetic_order": "none"}, "notes_on_the_results": {"notes": ["Every transition is moved up by 0.64 eV, which makes the least direct gap 2.68 eV, as in HSE06. That is also its band gap, to within 0.02 eV.", "The transition across r²SCAN+rVV10's least direct gap, at the zone-boundary point k = (1, 0, −0.5), is weak: its Kane energy 2|p|²/m is 0.10 eV, as a mean over polarisations. The first transition at that point whose mean Kane energy is 1 eV or more lies 0.82 eV higher. But absorption is strong just above that gap, so the transition across the least direct gap doesn't describe the edge.", "Some polarisation reaches 1 per μm at 2.68 eV, but from 3.08 to 3.42 eV none does, and only at 3.52 eV do they all. The first polarisation lies along b and the last at 48° from c, 90° apart. In between, the strongest absorption falls back to 0.00 per μm, at 3.19 eV.", "Up to 10 eV, the mean ε₂, smoothed by 0.1 eV, has 6 peaks, of which the lowest in energy and the most prominent are 3.8 at 2.8 eV, 7.0 at 3.6 eV, 3.9 at 4.9 eV and 2.7 at 6.4 eV.", "The mean index rises by 0.3063 from 656 to 486 nm, for an Abbe number of 3.4, which doesn't count, since the crystal absorbs at or near those wavelengths.", "Sunlight (AM1.5G) offers 4.3 mA/cm² above the band gap of 2.67 eV, of which a film 500 nm thick on a mirror, with no reflection at its front, absorbs 3.2. With only the radiative loss of a perfect absorber with that gap, a film's efficiency would be 6.9%.", "A weaker band lies below the main absorption, and the onset at 1 per μm may be either's."]}, "run_times": {"this_property": ["HSE06 single point with band energies (78 atoms, 18 k-points, bands at 5 k-points): 82 s on 32 vCPUs (Intel Xeon).", "r²SCAN+rVV10 single point with independent-particle optics (78 atoms, 30 k-points, 292 bands, k·p interpolation between the k-points): 87 s on 16 vCPUs (Intel Xeon).", "r²SCAN+rVV10 single point with independent-particle optics (78 atoms, 30 k-points, 1 k-point for the optics, 100 empty bands): 86 s on 16 vCPUs (Intel Xeon).", "Together these used 90 vCPU-minutes."]}}